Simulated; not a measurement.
{"formula": "Sc6Cu5Si", "space_group": "Cmmm", "property": "relaxed structure and formation energy", "method": {"name": "r²SCAN", "program": "dft", "known_error": "On alloys and other crystals with few anions or none in our tests, it missed measured formation enthalpies by 0.05 eV per atom and volumes by 1.5% on average. Its competing phases and elements may have used any of our builds. Put on one zero, their energies agreed within 0.13 meV per atom in nine of ten, but about one magnetic run in fifty ended in another state."}, "notes": ["A learned potential took the relaxation's first steps, and DFT finished it. No distortion of lower symmetry was looked for, except any that an order of spins or orbitals brings, so the crystal may be unstable against one.", "The hull is built from a list of measured and predicted phases of these elements, in the same method. Most of those were relaxed by a learned potential and then loosely by DFT, which in a few left the potential's cell as it was.", "In our tests the cohesive energies of 22 transition metals missed by 0.4 eV per atom on average, and a compound carries its elements' errors in proportion.", "The states at the Fermi level are averaged over about 0.1 eV.", "A label such as Sc1 counts that element's sites, in the structure's order.", "The formation energy is relative to hcp Sc (ferromagnetic in r²SCAN, unlike the real metal; the moments lower that metal by about 40 meV per Sc atom), fcc Cu and diamond Si.", "Our list of phases has no other structure of this formula, so none was compared."], "values": {"formation_energy_eV_per_atom": -0.355, "energy_above_hull_meV_per_atom": 30, "cohesive_energy_eV_per_atom": 4.38, "band_gap_eV": 0.0, "states_at_fermi_level_per_eV_per_atom": 0.58, "unenhanced_sommerfeld_coefficient_mJ_per_K2_per_mol_of_atoms": 1.37, "density_g_per_cm3": 4.99, "volume_Å3_per_atom": 17.08, "magnetic_order": "none", "dimensions_of_bonding": 3, "is_polar": false, "nearest_neighbours_Å": {"Sc–Cu": 2.78, "Sc–Si": 2.82}, "neighbours": {"Sc1": "6 Cu (2 at 2.79, 2 at 2.80 and 2 at 2.85 Å), 2 Si at 2.82 Å and 6 Sc (1 at 3.23, 4 at 3.25 and 1 at 3.28 Å)", "Sc2": "7 Cu at 2.78 to 2.82 Å, 1 Si at 2.84 Å and 6 Sc (3 at 3.22, 2 at 3.25 and 1 at 3.29 Å)", "Cu1": "8 Sc (4 at 2.80 and 4 at 2.81 Å), 4 Cu at 3.23 Å and 2 Si at 3.25 Å", "Cu2": "8 Sc (2 at 2.79, 4 at 2.80 and 2 at 2.81 Å) and 6 Cu (2 at 3.23, 2 at 3.25 and 2 at 3.27 Å)", "Cu3": "8 Sc (2 at 2.78, 4 at 2.82 and 2 at 2.85 Å), 4 Cu (2 at 3.18 and 2 at 3.25 Å) and 2 Si at 3.27 Å", "Si": "8 Sc (4 at 2.82 and 4 at 2.84 Å) and 6 Cu (2 at 3.25 and 4 at 3.27 Å)"}, "lowest_mixture_of_other_formulas": [{"formula": "ScCu", "space_group": "Pm-3m", "share_of_atoms": 0.611, "formation_energy_eV_per_atom": -0.27, "structure_is_from": "the Materials Project"}, {"formula": "Sc5Si3", "space_group": "P6_3/mcm", "share_of_atoms": 0.222, "formation_energy_eV_per_atom": -0.81, "structure_is_from": "the Materials Project"}, {"formula": "ScCu2", "space_group": "I4/mmm", "share_of_atoms": 0.167, "formation_energy_eV_per_atom": -0.245, "structure_is_from": "the Materials Project"}], "energy_above_that_mixture_meV_per_atom": 30}, "structure": {"cell": {"a": 4.576, "b": 13.766, "c": 6.508}, "sites": [["Sc", "4k", 0, 0, 0.248], ["Sc", "8n", 0, 0.3322, 0.2472], ["Cu", "2b", 0.5, 0, 0], ["Cu", "4i", 0, 0.1651, 0], ["Cu", "4j", 0, 0.1695, 0.5], ["Si", "2c", 0.5, 0, 0.5]], "relaxed_in": "r²SCAN", "before_relaxation": {"source": "a calculated one from the Alexandria database", "space_group": "Cmmm", "cell": {"a": 4.609, "b": 13.846, "c": 6.535}, "sites": [["Sc", "4k", 0, 0, 0.2492], ["Sc", "8n", 0, 0.333, 0.2476], ["Cu", "2b", 0.5, 0, 0], ["Cu", "4i", 0, 0.1663, 0], ["Cu", "4j", 0, 0.1688, 0.5], ["Si", "2c", 0.5, 0, 0.5]]}}, "notes_on_the_results": {"notes": ["The relaxed crystal is itself among the listed phases, one from Alexandria.", "No lower state came from starting with parallel or opposed spins."]}, "run_times": {"relaxation_and_ground_state": ["The learned potential PET-MAD, first guess at the structure, which DFT may not use (12 atoms): 12 s on 4 vCPUs (AMD EPYC).", "r²SCAN single point, 9 runs (12 atoms): from 9 s (160 k-points, light settings) to 36 s (432 k-points) on 4 vCPUs (AMD EPYC), summing to 3.7 min.", "r²SCAN single point, 2 runs (24 atoms, 80 k-points, spin-polarised, light settings): 21 s each on 16 vCPUs (AMD EPYC).", "r²SCAN relaxation, 2 runs (12 atoms): 11 s (192 k-points, 5 steps) and 15 s (432 k-points, 4 steps) on 16 vCPUs (AMD EPYC).", "r²SCAN single point with band energies (12 atoms, 216 k-points, bands at 214 k-points): 14 s on 16 vCPUs (AMD EPYC).", "Together these used 37 vCPU-minutes."]}}